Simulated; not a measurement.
{"formula": "ZnWO4", "space_group": "P2/c", "property": "point defect", "of": {"defect": "Cl on O's site", "site": ["O", "4g", 0.2438, 0.124, 0.5969]}, "method": {"name": "HSE06 supercell at one k-point, with the atoms held where r²SCAN left them after a search in PBEsol, and corrected for its size", "program": "VASP 6.6.1, with our DFT code for the band gap and the permittivities, and pydefect 0.10.1 for the correction", "known_error": "Twenty donors' levels were 0.13 eV from measured ones on average, but the eight deeper than 0.1 eV were 0.3 off and the worst 1.2."}, "notes": ["VASP then ran HSE06 on three of the defect's structures and on the perfect cell, with the atoms held. Those are the states that were stable in r²SCAN or might become so, and the hybrid hasn't tested any other charge. The valence-band top is the perfect cell's highest level, moved by r²SCAN's step from its k-point to the true top, and the gap of 4.4 eV is HSE06's by our DFT code. These values leave out spin–orbit coupling, which hardly changes the ground state's gap.", "Only the nearest neighbours are listed, so longer bonds may be left out.", "The remaining notes are on the crystal's structure and ground state.", "In a wide-gap oxide of Ti, V, Nb, Ta, Mo or W, the gap in r²SCAN is typically 0 to 15% below the measured edge of absorption, by our tests."], "caution": "Some of these results are doubtful; see the notes after them.", "values": {"host_band_gap_eV": 4.39, "stable_charges": [1, 0, -1], "transition_levels": [{"charges": "+1/0", "above_valence_band_eV": 3.39, "below_conduction_band_eV": 0.99}, {"charges": "0/-1", "above_valence_band_eV": 3.59, "below_conduction_band_eV": 0.8}]}, "structure": {"cell": {"a": 4.675, "b": 5.725, "c": 4.912, "beta": 90.56}, "sites": [["Zn", "2e", 0, 0.1795, 0.25], ["W", "2f", 0.5, 0.683, 0.25], ["O", "4g", 0.2438, 0.124, 0.5969], ["O", "4g", 0.2832, 0.394, 0.0635]], "relaxed_in": "r²SCAN", "starting_structure": "a measured one from the Crystallography Open Database"}, "ground_state": {"method": "r²SCAN", "program": "our DFT code", "energy_above_hull_meV_per_atom": 0, "magnetic_order": "none"}, "notes_on_the_results": {"notes": ["Charges from +1 to −1 were calculated, in a supercell of 96 atoms whose images lie 11.0 Å apart. There, at one mean-value k-point, away from Γ, VASP relaxed ten defect structures with PBEsol, and then, with r²SCAN, the best at each charge that the defect held. A relaxation stops, often at its first step in the second functional, once it is predicted to gain under 4 meV more in the first or 8 meV in the second, and that gain is counted. One that runs out of steps may have up to 50 meV left. The size correction (after Kumagai and Oba) uses a static permittivity of 14 to 22 by axis. Of two sites it is on the one that is lowest at a charge of +1, by 0.01 eV in PBEsol. Its other charges were started only there, and on another site its levels may differ.", "As the Fermi level rises through the gap, the defect's charge goes from +1 to 0, then −1. (+1/0) lies 3.39 eV above the valence-band top and 0.99 eV below the conduction-band bottom. (0/−1) lies 3.59 eV above the valence-band top and 0.80 eV below the conduction-band bottom.", "Counting from the valence-band top, the study from r²SCAN's energies, in the same gap, has (+1/0) at 3.57 eV; (0/−1) at 3.58 eV.", "At a charge of +1, it has 2 Zn at 2.28 to 2.37 Å and 1 W at 2.35 Å, where O had 1 W at 1.79 Å and 2 Zn at 2.07 to 2.21 Å. At a charge of 0, with one unpaired electron and 80% of the atoms' spin on one W, it has 2 Zn at 2.26 to 2.35 Å and 1 W at 2.34 Å, where O had 1 W at 1.79 Å and 2 Zn at 2.07 to 2.21 Å. At a charge of −1, it has 2 Zn at 2.27 to 2.35 Å and 1 W at 2.40 Å, where O had 1 W at 1.79 Å and 2 Zn at 2.07 to 2.21 Å.", "The charge 0 is stable by only 0.10 eV, which is within this method's error, so it may not be stable at all. In such a compound of W, HSE06's gap may be too wide as well as too narrow, and the levels' depths err with it.", "The remaining notes are on the crystal's structure and ground state.", "Learned potentials relaxed some other structures of this formula and put them higher, and DFT didn't calculate them, so one may still be lower."]}, "run_times": {"this_property": ["Our DFT code, r²SCAN single point (12 atoms, 72 k-points): 9 s on 4 vCPUs (Intel Xeon Platinum 8259CL).", "Our DFT code, HSE06 single point with band energies (12 atoms, 48 k-points, bands at 5 k-points): 36 s on 16 vCPUs (AMD EPYC).", "Our DFT code, r²SCAN single point with band energies (12 atoms, 160 k-points, bands at 4 k-points): 10 s on 4 vCPUs (Intel Xeon 6975P-C).", "Our DFT code, r²SCAN DFPT Γ-point phonons, permittivity and Born charges with their ground state (12 atoms, 72 k-points, further k-points of its own for the field's response): 55 s on 4 vCPUs (Intel Xeon 6975P-C).", "pydefect, finite-size charge corrections, 11 runs: 2 to 3 s each on 4 vCPUs, summing to 28 s.", "Its runs, timed or not, include those on the perfect crystal, and the semilocal search for the defect's structures."]}}